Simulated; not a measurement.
{"formula": "Zr4Ir", "space_group": "I4/m", "property": "plasma frequency and Fermi velocity", "method": {"name": "r²SCAN", "program": "The DFT code and BoltzTraP2 26.3.1", "known_error": "In our tests on 28 metals, its plasma frequencies missed the measured ones by 13% in the median and were mostly too high, most of all in the magnets Fe and FeSn, at 1.7 and 2.6 times the measured."}, "notes": ["BoltzTraP2 interpolated the bands from 294 irreducible k-points. The sums over the Fermi surface are at 300 K, without spin–orbit coupling. The plasma frequency is Drude's, unscreened. All electrons are taken to have one mean free path λ, which isn't calculated. Correlations that make electrons heavier are left out."], "values": {"plasma_frequency_eV": 4.09, "rms_fermi_velocity_1e5_m_per_s": 3.66, "resistivity_times_mean_free_path_1e-16_ohm_m2": 11.6, "lowest_plasma_frequency_eV": 3.56, "highest_plasma_frequency_eV": 4.99, "resistivity_times_mean_free_path_along_best_axis_1e-16_ohm_m2": 7.85, "resistivity_times_mean_free_path_along_worst_axis_1e-16_ohm_m2": 15.4}, "structure": {"cell": {"a": 7.829, "c": 3.398}, "sites": [["Zr", "8h", 0.2216, 0.4139, 0], ["Ir", "2a", 0, 0, 0]], "relaxed_in": "r²SCAN", "starting_structure": "a calculated one from the Alexandria database"}, "ground_state": {"method": "r²SCAN", "program": "dft", "energy_above_hull_meV_per_atom": 59, "magnetic_order": "none"}, "notes_on_the_results": {"notes": ["The plasma frequency is 3.56 eV in the ab plane and 4.99 along c, with a root mean square of 4.09. On their own k-mesh, these sums have 1.00 states per eV and atom at the Fermi level.", "The resistivity times λ is 15.4 × 10⁻¹⁶ Ω m² in the ab plane and 7.85 along c, with a harmonic mean of 11.6."]}, "run_times": {"this_property": ["r²SCAN single point with band energies, 3 runs (5 atoms, 648 k-points): from 13 s (bands at 96 k-points) to 21 s (bands at 320 k-points) on 4 vCPUs (AMD EPYC), summing to 51 s.", "BoltzTraP2, band interpolation and Boltzmann transport, 2 runs (5 atoms, 5 bands): 3 s (96 irreducible k-points) and 4 s (294 irreducible k-points) on 4 vCPUs (Intel Xeon).", "Together these used 3.9 vCPU-minutes."]}}